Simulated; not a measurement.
{"material": "amorphous Nb₀.₈La₀.₂O₂.₃ on GaN", "family": "amorphous insulators on GaN and silicon carbide", "design": {"channel": "GaN", "host": "Nb", "guest": "La", "share": 0.2, "nitrogen": 0}, "what": "one cell of amorphous Nb₀.₈La₀.₂O₂.₃", "formula": "La6Nb24O69", "method": "Quenched from the melt with the learned potential PET-MAD, which also gave the vibrations, and relaxed with its cell in r²SCAN (our DFT code). The gap with vibrations is from one snapshot, so its difference from the gap at rest is noisy. A gap is at Γ. It passes over one filled level for every 20 anions, and up to as many empty ones that are spread over fewer than ten atoms. The number of empty levels that are passed over is 1 in r²SCAN, 1 in HSE06, and in dielectric-dependent PBE0 1 at rest and 0 in the snapshot. So those four gaps may not all end on the same level. With no empty level passed over in each, and the same filled ones, the gaps would be 3.41, 4.45, 5.23 and 4.95 eV. Our DFT code is version 0.2.0, and VASP is version 6.6.1, in our patched build r10. PET-MAD gives forces in two ways, as the gradient of its energy and by a quicker direct prediction, which needn't agree with it. This cell was quenched with the gradient, and the glasses in the method's own check against measurements with the direct forces. The optical permittivity is from r²SCAN in VASP.", "check_against_measurements": {"summary": "Barriers for holes were compared with 18 photoemission values from three groups, mostly of simple oxides on GaN. A change of insulator within one group's values was 0.63 eV off, against 1.03 eV for predicting no change, but among the metal oxides alone it was hardly better than predicting no change. Barriers for electrons failed the same check (1.6 eV off, no better than no change), and oxynitrides, the interface's own dipole and the other properties are unchecked.", "properties": {"barrier for holes": {"bar": "missed, with an error in a change of 0.63 eV, where 0.5 was allowed and predicting no change gives 1.03", "least_change_taken_as_resolved": "0.65 eV"}}, "failed": {"barrier for electrons": "an error in a change of 1.63 eV, against a bar of 0.50 and 1.60 for predicting no change"}}, "known_limit": "Against 12 measured cases on GaN and SiC, ten of this method's conduction edges were within about 0.8 eV, as often high as low. MgO's was about 3 eV too low, and that of an oxide of Al and Ti 1.5 eV too high. So a change in the barrier for electrons between insulators was no better than predicting none.", "caveats": ["By our own rule, a cell is partly crystallised if its cations' strongest Bragg peak is over half a perfect crystal's. Glassy ones have 0.15 to 0.4 of it, and some lie between.", "The hybrid's gaps of these glasses can miss those of real films by about 2 eV either way. Silica's is 9.9 eV against a measured 8.9 (Afanas'ev and Stesmans, 2000), and MgO's barriers on GaN are 2.3 eV for holes and 0.1 for electrons, against a measured 1.2 and 2.8 (Supardan and colleagues, 2019)."], "quench_ps": 13.8, "partly_crystallised": false, "density_g_cm3": 4.259, "optical_permittivity_zz": 3.976, "gap_ev": {"r2scan": 3.537, "hse06": 4.553, "dielectric_dependent_pbe0": 5.332, "dielectric_dependent_pbe0_with_vibrations": 4.947}, "cations": {"La": {"anions_around": 7.167, "median_bond_angstrom": 2.497}, "Nb": {"anions_around": 5.25, "median_bond_angstrom": 1.94}}, "largest_force_left_ev_angstrom": 0.048, "structure_from_learned_potential": {"lattice_angstrom": [[11.766, 0.0, 0.0], [0.0, 11.766, 0.0], [0.0, 0.0, 11.766]], "sites_fractional": [["La", 0.3199, 0.0824, 0.5786], ["O", 0.7359, 0.6272, 0.5682], ["O", 0.4956, 0.2796, 0.9644], ["O", 0.698, 0.3731, 0.0998], ["Nb", 0.2492, 0.7289, 0.5773], ["Nb", 0.0078, 0.9123, 0.4904], ["Nb", 0.5862, 0.0664, 0.6881], ["Nb", 0.9611, 0.396, 0.0073], ["O", 0.2115, 0.5444, 0.7743], ["O", 0.1459, 0.1732, 0.653], ["O", 0.7826, 0.7869, 0.8889], ["Nb", 0.9903, 0.2101, 0.605], ["O", 0.9906, 0.9582, 0.1268], ["O", 0.162, 0.0846, 0.9856], ["O", 0.8041, 0.5628, 0.8038], ["Nb", 0.4874, 0.6264, 0.0441], ["Nb", 0.4323, 0.2834, 0.3249], ["O", 0.3814, 0.998, 0.0701], ["La", 0.829, 0.4616, 0.6415], ["O", 0.713, 0.1473, 0.994], ["O", 0.5349, 0.525, 0.1453], ["O", 0.2345, 0.7828, 0.7372], ["O", 0.2445, 0.8601, 0.2075], ["O", 0.5285, 0.4869, 0.6933], ["O", 0.328, 0.8285, 0.5021], ["La", 0.7384, 0.5498, 0.1679], ["O", 0.9634, 0.053, 0.5533], ["O", 0.2649, 0.0386, 0.7742], ["Nb", 0.7068, 0.2511, 0.4775], ["Nb", 0.8932, 0.9257, 0.9762], ["La", 0.539, 0.5527, 0.5072], ["O", 0.9326, 0.095, 0.9905], ["O", 0.7023, 0.5798, 0.3557], ["O", 0.1898, 0.0984, 0.2052], ["Nb", 0.1616, 0.3977, 0.7576], ["Nb", 0.8713, 0.8941, 0.2405], ["O", 0.0969, 0.8148, 0.5734], ["Nb", 0.0537, 0.1136, 0.1032], ["O", 0.7889, 0.8984, 0.0907], ["O", 0.0647, 0.4459, 0.9052], ["Nb", 0.8845, 0.6599, 0.8888], ["O", 0.3876, 0.0141, 0.343], ["O", 0.0561, 0.275, 0.0654], ["O", 0.367, 0.6181, 0.6214], ["O", 0.8314, 0.7438, 0.272], ["O", 0.1686, 0.9978, 0.4474], ["Nb", 0.8181, 0.1554, 0.8627], ["O", 0.0944, 0.4193, 0.3204], ["O", 0.3275, 0.3033, 0.2091], ["O", 0.1862, 0.624, 0.4648], ["O", 0.3322, 0.372, 0.7493], ["O", 0.4618, 0.8034, 0.9553], ["Nb", 0.1179, 0.803, 0.8409], ["O", 0.5947, 0.9518, 0.8075], ["O", 0.4702, 0.1592, 0.7039], ["Nb", 0.2415, 0.9847, 0.3056], ["Nb", 0.337, 0.8521, 0.0656], ["O", 0.0134, 0.6839, 0.792], ["O", 0.0109, 0.3616, 0.6945], ["O", 0.8628, 0.3157, 0.918], ["O", 0.9142, 0.41, 0.1799], ["O", 0.6253, 0.7897, 0.4326], ["O", 0.1845, 0.261, 0.8593], ["O", 0.4173, 0.5564, 0.915], ["O", 0.1883, 0.4144, 0.5851], ["O", 0.057, 0.9464, 0.8259], ["Nb", 0.6117, 0.2506, 0.0623], ["O", 0.9647, 0.1542, 0.7731], ["Nb", 0.7571, 0.7104, 0.4366], ["La", 0.3328, 0.201, 0.0472], ["O", 0.5842, 0.205, 0.3837], ["Nb", 0.1093, 0.4828, 0.4688], ["O", 0.9663, 0.5241, 0.5091], ["Nb", 0.1377, 0.1105, 0.8152], ["O", 0.0122, 0.9032, 0.3294], ["O", 0.7739, 0.9834, 0.3151], ["O", 0.8144, 0.3047, 0.3666], ["Nb", 0.9631, 0.3164, 0.3034], ["O", 0.6823, 0.1009, 0.5488], ["O", 0.5758, 0.7171, 0.7609], ["Nb", 0.6074, 0.8032, 0.8734], ["O", 0.5176, 0.1969, 0.1793], ["O", 0.4024, 0.7211, 0.1434], ["O", 0.658, 0.3836, 0.5377], ["O", 0.5029, 0.9807, 0.5779], ["O", 0.0215, 0.2831, 0.4656], ["O", 0.4678, 0.4257, 0.3769], ["O", 0.8938, 0.5605, 0.0177], ["La", 0.5824, 0.9873, 0.3994], ["O", 0.8192, 0.993, 0.8498], ["O", 0.3495, 0.2216, 0.4406], ["Nb", 0.392, 0.5162, 0.7578], ["O", 0.6351, 0.678, 0.0109], ["O", 0.7037, 0.1746, 0.7608], ["O", 0.9848, 0.792, 0.971], ["O", 0.2154, 0.8105, 0.9688], ["O", 0.8354, 0.2601, 0.5934], ["O", 0.8736, 0.8234, 0.4911], ["O", 0.9784, 0.1728, 0.2464]]}, "structure_after_r2scan": {"lattice_angstrom": [[12.011, -0.031, -0.138], [-0.031, 11.388, -0.302], [-0.138, -0.302, 11.887]], "sites_fractional": [["La", 0.3188, 0.0796, 0.5804], ["O", 0.7531, 0.6656, 0.5707], ["O", 0.4918, 0.2355, 0.0117], ["O", 0.6884, 0.3228, 0.1569], ["Nb", 0.2451, 0.7314, 0.5816], ["Nb", 0.0166, 0.9167, 0.4673], ["Nb", 0.5847, 0.0786, 0.6761], ["Nb", 0.964, 0.3984, 0.0193], ["O", 0.2118, 0.539, 0.8064], ["O", 0.1452, 0.2053, 0.6692], ["O", 0.773, 0.7938, 0.8709], ["Nb", 0.9967, 0.2213, 0.6066], ["O", 0.9897, 0.9489, 0.1123], ["O", 0.1568, 0.072, 0.9807], ["O", 0.769, 0.5419, 0.8023], ["Nb", 0.5086, 0.6295, 0.031], ["Nb", 0.4319, 0.3166, 0.3702], ["O", 0.3675, 0.9986, 0.0517], ["La", 0.8628, 0.5034, 0.6362], ["O", 0.7193, 0.1392, 0.977], ["O", 0.5572, 0.529, 0.1304], ["O", 0.1739, 0.7546, 0.7289], ["O", 0.2533, 0.8569, 0.1909], ["O", 0.5101, 0.4721, 0.6925], ["O", 0.3277, 0.8502, 0.5452], ["La", 0.7426, 0.5145, 0.1955], ["O", 0.981, 0.0634, 0.5431], ["O", 0.2236, 0.0187, 0.7501], ["Nb", 0.7187, 0.2818, 0.4833], ["Nb", 0.888, 0.9194, 0.9603], ["La", 0.5505, 0.5892, 0.5477], ["O", 0.9354, 0.0937, 0.9806], ["O", 0.6964, 0.5852, 0.3686], ["O", 0.1929, 0.1063, 0.1967], ["Nb", 0.1576, 0.3902, 0.7738], ["Nb", 0.8687, 0.89, 0.2252], ["O", 0.1003, 0.8112, 0.5401], ["Nb", 0.0509, 0.1054, 0.0992], ["O", 0.7882, 0.9051, 0.0775], ["O", 0.0692, 0.4491, 0.9298], ["Nb", 0.842, 0.6432, 0.8974], ["O", 0.3873, 0.0234, 0.3377], ["O", 0.0567, 0.2716, 0.0771], ["O", 0.3564, 0.6287, 0.6483], ["O", 0.8203, 0.7403, 0.2626], ["O", 0.1745, 1.0, 0.4285], ["Nb", 0.8169, 0.1562, 0.8538], ["O", 0.1135, 0.3968, 0.3182], ["O", 0.3744, 0.2962, 0.2262], ["O", 0.214, 0.6205, 0.4558], ["O", 0.32, 0.3583, 0.7499], ["O", 0.4627, 0.8033, 0.9318], ["Nb", 0.0887, 0.7662, 0.8538], ["O", 0.5961, 0.9556, 0.7848], ["O", 0.4664, 0.1602, 0.7141], ["Nb", 0.2477, 0.9895, 0.2907], ["Nb", 0.3361, 0.8458, 0.0476], ["O", 0.9687, 0.6453, 0.7961], ["O", 0.008, 0.3752, 0.7106], ["O", 0.8712, 0.3117, 0.9237], ["O", 0.9236, 0.4115, 0.1906], ["O", 0.6279, 0.8157, 0.4289], ["O", 0.1795, 0.2558, 0.8772], ["O", 0.4257, 0.5452, 0.9161], ["O", 0.178, 0.4354, 0.6011], ["O", 0.0385, 0.9199, 0.8461], ["Nb", 0.6195, 0.1945, 0.0884], ["O", 0.9668, 0.1468, 0.7653], ["Nb", 0.7544, 0.7311, 0.4303], ["La", 0.3147, 0.2104, 0.0528], ["O", 0.582, 0.254, 0.3846], ["Nb", 0.1272, 0.4813, 0.4651], ["O", 0.9889, 0.539, 0.4865], ["Nb", 0.1195, 0.1027, 0.8208], ["O", 0.0126, 0.8949, 0.3085], ["O", 0.7865, 0.9892, 0.307], ["O", 0.8255, 0.3162, 0.371], ["Nb", 0.9736, 0.3106, 0.3065], ["O", 0.6774, 0.131, 0.5369], ["O", 0.5721, 0.7132, 0.7335], ["Nb", 0.6006, 0.8071, 0.8503], ["O", 0.5871, 0.0844, 0.1889], ["O", 0.4269, 0.7349, 0.127], ["O", 0.6809, 0.4227, 0.5474], ["O", 0.5054, 0.0024, 0.5562], ["O", 0.0262, 0.293, 0.4698], ["O", 0.4416, 0.4704, 0.4202], ["O", 0.8662, 0.5461, 0.0245], ["La", 0.59, 0.0151, 0.372], ["O", 0.8227, 0.9907, 0.8316], ["O", 0.3444, 0.2397, 0.4666], ["Nb", 0.3818, 0.5077, 0.7612], ["O", 0.645, 0.6802, 0.9771], ["O", 0.708, 0.1839, 0.75], ["O", 0.9613, 0.767, 0.974], ["O", 0.2097, 0.7839, 0.9604], ["O", 0.8455, 0.2821, 0.5933], ["O", 0.8803, 0.8387, 0.475], ["O", 0.9788, 0.1589, 0.2476]]}, "run_times": ["r²SCAN and HSE06 on the channel's crystal in our DFT code (4 atoms): 11 s on 16 vCPUs (Intel Xeon).", "melt and quench of the insulator on the channel with PET-MAD, 10 runs (276 atoms): 1,165 to 1,788 s each on 16 vCPUs (AMD EPYC).", "r²SCAN relaxation of the stack in our DFT code, 10 runs (366 atoms): 422 to 1,496 s each on 16 vCPUs (Intel Xeon).", "melt, quench and vibrations of the glass with PET-MAD, on its energy's gradient, 6 runs (99 atoms): 2,965 to 4,524 s each on 4 vCPUs (AMD EPYC).", "r²SCAN relaxation of the glass in our DFT code, 6 runs (99 atoms): 194 to 947 s each on 16 vCPUs (AMD EPYC, Intel Xeon).", "levels of the glass in our DFT code, once with HSE06 and twice with dielectric-dependent PBE0, 6 runs (99 atoms): 250 to 1,086 s each on 16 vCPUs (AMD EPYC, Intel Xeon)."]}